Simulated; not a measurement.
{"fragment": "Cl", "formula": "Cl", "covered_by": "O*, 9 in the cell, or 8.9 a nm²", "face": "RhAl(110)", "about": "Part of a network of reactions for the thermal atomic layer deposition of RhAl on itself. The slab was cut from the crystal at rev-vdW-DF2's lattice (a = 2.990 Å), and is 6.4 Å thick, with its lowest 50% of atoms held and Al and Rh outermost. In rev-vdW-DF2 it had the lowest surface energy of 8 endings of 5 low-index faces that aren't polar, each in its smallest cell, at chemical potentials midway between those of the film's equilibria with its two neighbouring solids. In rev-vdW-DF2's tests of this slab with Cl, CO and an adatom, a finer k-mesh than the energies' moved an energy of adsorption by up to 0.04 eV (2.3%), a wider cell (where the site was the same) by 0.009 eV (0.5%), and more held layers by 0.06 eV (3.7%), where the percentages are of those energies' mean size.", "method": "Plane-wave PAW DFT in our DFT code. rev-vdW-DF2 made the structures and vibrations, from starts that learned potentials proposed, and r²SCAN+rVV10, optB88-vdW and RPBE are single points on those structures. optB88-vdW is close kin to rev-vdW-DF2, so their agreement shows little. RPBE has no dispersion, so it binds large fragments too weakly, to the slab and to each other. A star marks what is adsorbed. Energies are electronic, with no zero-point energy unless they say so. PET-MAD ran with D3 dispersion. The slab is Al32Rh32, with its lowest 32 atoms held, in a cell of 1.01 nm² by 22.5 Å, with a dipole correction. Its k-mesh is 2×2 shifted for structures and 3×3 for energies, which are extrapolated from a Gaussian smearing of 0.2 eV. Each energy had a search for lower electronic states. rev-vdW-DF2's also tested for a magnet, and the other methods have spin only where it found one. In a bond or a structure the slab's atoms are marked (s) and the layer's (l), and z is from the slab's highest atom under the layer alone. Atoms count as bonded within 1.22 times the sum of their covalent radii plus 0.1 Å, and hollows of different stacking aren't told apart. Wavenumbers are with the slab held still, so by the reduced mass the stretch of a bond to one of its atoms is too low, by up to about half where that atom is much the lighter. The layer is held still too, so the stretch of a heavy atom's bond to one of its light atoms can be several times too low. The layer's copies are spectators, and whatever the equation names is added to them. Every structure has that same count, which stay whole on the slab but are arranged anew, and its energy is taken against the layer alone, as its own search arranged it, which needn't be the lowest way. What is added can squeeze the spectators into the rest of a small cell, which can cost more than on a wide face at this coverage. Only a metal atom that is added, bare or in a complex, may bond to spectators, and not if one of its ligands is their like. Any other bond to one counts as another species, and so as another step. Whether such a layer would form, or last at a process's temperature, isn't tested here.", "the_layer_alone_in_rev-vdW-DF2": {"copies_by_their_bonds": {"O to 2 Al and 1 Rh": 8, "O to 2 Al": 1}, "it_rebuilds_the_face": "It moves atoms of the slab by up to about 1.4 Å."}, "known_errors": ["Against 9 binding energies of H, O and small molecules on Ru, Rh and Ir, derived from measurements, the mean absolute error was 0.33 eV (29% of the mean size) in rev-vdW-DF2, 0.49 (43%) in r²SCAN+rVV10, 0.33 (29%) in optB88-vdW and 0.29 (25%) in RPBE. In rev-vdW-DF2, all of them were too strong. RPBE's error is mostly that of NH₃ and two alkanes, which it binds too weakly or not at all. In rev-vdW-DF2, 7 differences between them of over 0.2 eV (0.61 on average) were 25% off, and 100% had the right sign. So rev-vdW-DF2 missed our pass mark (0.2 eV and 25%, with differences under 50% off and 85% right in sign). Trends between faces are barely tested. No measured case had a halogen, a precursor or a large ligand, or was on Mo or a compound.", "That check is of clean faces. Among spectators only two values were checked, water's binding among O on Ru and CO's barrier to burning among O on Rh (with 0.44 of a layer, against the measured 0.5), and the mean absolute error was 0.18 eV (20% of the mean size) in rev-vdW-DF2, 0.33 (37%) in r²SCAN+rVV10, 0.18 (21%) in optB88-vdW and 0.27 (30%) in RPBE. These are too few for a pass.", "A lower arrangement may exist. A fragment that is no step's reactant has seldom had such a start.", "Of 161 random states and tops on covered faces, a search twice as long from another seed found one lower by over 0.1 eV for 29 (18%), by 1.12 eV at most, and only a higher one for 25. It found one for 1 of the 2 that had none.", "In 14 random cases with no spin in the narrower cells, VASP's r²SCAN+rVV10 gave the saddles' heights over their two ends within 0.008 eV of this program's on average (1.0% of their mean size), and 0.04 eV at worst."], "search": "The learned potential PET-MAD relaxed 128 starts, and then 64 changes to the lowest. Another learned potential relaxed the lowest again. DFT relaxed 2 of the proposed structures.", "reaction": "Cl(g) → Cl*", "its_energy_eV": {"covered": {"rev-vdW-DF2": -3.59, "r²SCAN+rVV10": -3.9, "optB88-vdW": -3.62, "RPBE": -3.18, "range": "0.72 eV, 20% of their mean size (0.31 eV without RPBE)", "signs": "agree"}, "clean": {"rev-vdW-DF2": -3.55, "r²SCAN+rVV10": -3.69, "optB88-vdW": -3.5, "RPBE": -3.0}}, "rise_from_the_clean_face_eV": {"rev-vdW-DF2": -0.04, "r²SCAN+rVV10": -0.21, "optB88-vdW": -0.11, "RPBE": -0.18, "range": "0.17 eV, 126% of their mean size (0.17 eV without RPBE)", "signs": "agree"}, "in_rev-vdW-DF2": {"bonded": "Cl to 1 Al", "bonded_on_the_clean_face": "Cl to 1 Al and 2 Rh", "bonds_to_the_slab_Å": {"Cl1–Al(s)": [2.1]}, "bader_charge_e": -0.79, "work_function_eV": {"the_layer_alone": 5.78, "with_it": 6.25}, "to_the_nearest_spectators_Å": ["Cl1–O(l) 3.23", "Cl1–O(l) 3.23", "Cl1–O(l) 3.34"], "structure_Å": "Cl1 0.00 0.00 2.54; Al(s) 0.64 -0.45 0.59; O(l) -0.61 -1.36 -0.33; O(l) 1.08 1.03 -0.33; O(l) 2.10 -1.48 0.41"}, "notes_on_the_results": {"doubts": ["Cl*, with the layer, moves an atom of the slab by about 1.94 Å, so it doesn't simply lie on the face as that was cut."]}, "run_times": ["a search for a fragment's layers with the learned potential PET-MAD (82 atoms): 1,553 s on 16 vCPUs (AMD EPYC).", "anneals by molecular dynamics, and relaxations with a learned potential, and not DFT (73 atoms): 100 s on one shared H100.", "relaxations with a learned potential, and not DFT, 2 runs (73 to 74 atoms): 1 to 2 s each on one shared H100.", "rev-vdW-DF2 relaxation of a slab in our DFT code, 7 runs (73 to 74 atoms): 47 to 112 s each on 16 vCPUs (AMD EPYC, Intel Xeon).", "rev-vdW-DF2 single point on a slab in our DFT code, with a search for lower electronic states, 3 runs (73 to 74 atoms): 23 to 292 s each on 16 vCPUs (AMD EPYC, Intel Xeon).", "a search for a fragment's poses with the learned potential PET-MAD (65 atoms): 50 s on 16 vCPUs (Intel Xeon).", "a search for a fragment's poses among spectators with the learned potential PET-MAD (74 atoms): 403 s on 16 vCPUs (AMD EPYC).", "r²SCAN+rVV10 single point on a slab in our DFT code, with a search for lower electronic states, 2 runs (73 to 74 atoms): 96 to 157 s each on 16 vCPUs (AMD EPYC, Intel Xeon).", "optB88-vdW single point on a slab in our DFT code, with a search for lower electronic states, 2 runs (73 to 74 atoms): 36 to 40 s each on 16 vCPUs (AMD EPYC).", "RPBE single point on a slab in our DFT code, with a search for lower electronic states, 2 runs (73 to 74 atoms): 22 to 24 s each on 16 vCPUs (AMD EPYC).", "rev-vdW-DF2 force constants of an adsorbate by finite differences in our DFT code (74 atoms): 80 s on 16 vCPUs (AMD EPYC)."]}